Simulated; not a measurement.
{"formula": "IrPd2Sn4", "space_group": "R-3m", "property": "optical response and colour of a metal", "method": {"name": "r²SCAN", "program": "dft", "known_error": "In our tests on 21 metals, its reflectance near 633 nm missed the measured one by 4 percentage points in the median, but by 19 to 28 in copper, TiN and AuAl₂, and in an earlier test by 38 in VN."}, "notes": ["The spectrum is that of independent particles, without local fields or spin–orbit coupling. The free electrons' damping isn't calculated, but taken as 0.1 eV. The transitions between bands are smeared by 0.1 eV, and their lifetimes, which would smooth peaks and dips, are left out.", "A reflectance is a flat surface's at normal incidence, and the colour is that of its mirror reflection in daylight. They and ε are means over polarisations. The film is free-standing and has that mean ε, and the sunlight is AM1.5G. The sphere is far smaller than the wavelength, and a value for a range is a mean over photon energy. The dip is the lowest clear local minimum from 390 to 750 nm, and its place is only rough.", "The lowest plasmon is taken as the first energy at which ε₁ rises through zero with an ε₂ under 2, or under 5 if that zero is sharp. The strongest peak of energy loss can lie far higher. Over 8 eV ε₁ often grazes zero, so the plasmon can be many eV wide, and another zero could have counted. Its energy hasn't been tested against measurement."], "structure": {"cell": {"a": 4.214, "c": 28.644}, "sites": [["Ir", "3a", 0, 0, 0], ["Pd", "6c", 0, 0, 0.0966], ["Sn", "6c", 0, 0, 0.1986], ["Sn", "6c", 0, 0, 0.3759]], "relaxed_in": "r²SCAN", "starting_structure": "a calculated one from the Alexandria database"}, "values": {"unscreened_plasma_energy_of_free_electrons_eV": 6.04, "least_unscreened_plasma_energy_over_polarisations_eV": 4.3, "polarisation_of_plasmon_and_onset": "across c", "lowest_plasmon_eV": 14.52, "interband_onset_eV": null, "reflectance_percent": {"450 nm": 58, "550 nm": 57, "633 nm": 52, "650 nm": 52}, "permittivity_at_633_nm": {"ε1": 2.3, "ε2": 20}, "dip_in_reflectance": {"wavelength_nm": 670, "reflectance_percent": 51}, "interband_ε2": {"0.5 eV": 28, "0.75 eV": 24, "1 eV": 32, "1.25 eV": 27, "1.5 eV": 17, "2 eV": 20, "3 eV": 14, "5 eV": 7.9}, "colour_CIELAB": {"L*": 80, "a*": -2, "b*": -1, "C*": 2}, "sunlight_absorbed_by_an_opaque_piece_percent": 38, "daylight_through_a_10_nm_film_percent": 21, "width_of_hyperbolic_range_eV": 0.0, "absorption_of_a_small_sphere_in_water_um2_per_um3": {"400 to 700 nm": 14, "700 to 1350 nm": 5.9}, "mean_interband_ε2_from_800_to_2500_nm": 25}, "ground_state": {"method": "r²SCAN", "program": "dft", "energy_above_hull_meV_per_atom": 70, "magnetic_order": "none"}, "notes_on_the_results": {"notes": ["The free electrons' plasma energy is 6.04 eV (6.7 across c and 4.3 along c). The plasmon is given for light polarised across c, where the crystal conducts best. With the transitions between bands, the lowest plasmon lies at 14.52 eV, where that polarisation's ε₁ rises through zero and ε₂, with the free electrons' part, is 0.97.", "Up to 8 eV, the mean ε₂ of the transitions between bands has local peaks of 33 at 1.1 eV and 22 at 2.2 eV. For light polarised across c, the ε₂ of the transitions between bands is already over 1 at 0.3 eV, the lowest energy that is looked at, so no onset is given. A clear window, in which it stays under 1 just above the plasmon, is looked for only where the plasmon lies under 5 eV.", "At 633 nm, by axis, ε is −1.5 + 22i across c and 9.9 + 16i along c. Depending on the polarisation, it reflects 56% across c and 45% along c, a contrast of 11 points.", "The absorption of a small sphere of it in water has no strong, clear peak between 0.5 and 5 eV, but rises to 68 μm² per μm³ by 5 eV. The sphere's plasmon needs ε₁ near −3.5 and a small ε₂.", "From 1.35 eV to 3.79 eV, ε₁ is negative for one polarisation and positive for another. But to count as hyperbolic it has to be larger in size than ε₂ in both, and no such range is 0.05 eV wide. Within that stretch it comes nearest at 2.68 eV, where ε is −9.4 + 15i across c and 9.0 + 16i along c."]}, "run_times": {"this_property": ["r²SCAN single point with independent-particle optics (7 atoms, 400 k-points, 115 bands, k·p interpolation between the k-points): 71 s on 4 vCPUs (AMD EPYC)."]}}